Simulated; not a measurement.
{"reaction": "Hf(CH2Ph)Cl3 → HfCl3 + CH2Ph", "what": "Loss of CH2Ph from (benzyl)trichlorohafnium as a radical, in the gas", "ligands": {"CH2Ph": "benzyl"}, "about": "Each species is calculated as one uncharged molecule in vacuum, in its lowest form found, whatever its form in a real solid, liquid or vapour. Molecules are chosen to fill series, and some have never been made.", "series": ["Loss of CH2Ph from M(CH2Ph)Cl3 as a radical, in the gas", "Loss of X from HfCl3X as a radical, in the gas"], "method": {"program": "The DFT code, in Gaussian basis sets, with all electrons and scalar relativity (X2C).", "structures": "Shapes, conformers and spins were searched with the learned potential OrbMol-v2. The lowest few of each spin were then relaxed in PBE0-D3(BJ), which also gave the harmonic vibrations. That used x2c-TZVPPall on C and H, and the energies' basis on other atoms.", "energies": "Single points on those structures, each with a search for lower electronic states, in x2c-TZVPPall (quadruple zeta from K on) with added diffuse functions, and with no counterpoise correction. Open shells are unrestricted, and so is a singlet where that lowers it. Each species has the spin that is lowest in ωB97M-V, which is the main method. ωB97M(2) is a double hybrid. Its second-order term can fail badly for a partly filled d shell, above all in the first row.", "CCSD(T)": "On restricted Hartree–Fock orbitals, in x2c-TZVPPall, plus MP2's change on going to x2c-QZVPPall with added diffuse functions. Hf to Hg instead have cc-pwCVTZ-PP and cc-pwCVQZ-PP, with core potentials. The valence is correlated, with any shells just under it, and the rest is frozen. It isn't extrapolated to a complete basis.", "thermal_terms": "An ideal gas at 1 bar, of rigid rotors with PBE0-D3(BJ)'s unscaled harmonic vibrations. The entropy of modes under about 100 cm⁻¹ is damped by Grimme's formula. Only one conformer counts, so entropies and free energies of floppy molecules are rough. All the methods share these terms, and the spin–orbit shift.", "charges_and_bond_orders": "Intrinsic charges and spin populations come from the DFT code's own form of intrinsic atomic orbitals, and bond orders are Wiberg–Mayer indices in similar orbitals.", "spin_orbit_coupling": "Its shift is that of self-consistent two-component PBE0, in a triple-zeta basis with spin–orbit core potentials on heavy atoms. A light degenerate radical has its first-order lowering instead, and a free F, Cl or Br atom has its hydride's shift plus that lowering (an atom's from the DFT code's built-in PBE atom)."}, "check_against_measurements": "This reaction counts as unchecked, as the check had too few cases like it. On 30 measured transition metals' bond enthalpies (nearly all to F, Cl or methyl, and none of them to Zr or Hf), ωB97M-V is off by a mean of 18 kJ/mol (4.8%), and passes the marks that were set beforehand.", "check_of_the_search": "Of 139 random reactions that were searched again, with 2.5 times the effort and other random starts, 0 of 263 species and 2 of 32 saddles came out over 4 kJ/mol lower. The largest fall in a barrier was 41 kJ/mol (13%). The reaction enthalpies moved by a mean of 0.1 kJ/mol (0.04%). That leaves out 1 whose repeat hadn't ended.", "products_less_reactants": {"enthalpy_at_298_K_kJ_per_mol": {"ωB97M-V": 284.1, "PBE0-D3(BJ)": 273.0, "r²SCAN-D4": 261.0, "ωB97M(2)": 293.0, "CCSD(T)": 284.9}, "agreement": "The 5 values agree on its sign. They span 32 kJ/mol, or 11% of ωB97M-V's.", "its_parts_kJ_per_mol": {"ωB97M-V electronic energy": 292.4, "spin–orbit shift": -0.5, "PBE0-D3(BJ) zero-point energy": -7.7, "heating to 298 K": -0.2}, "PBE0-D3(BJ)_entropy_at_298_K_J_per_mol_K": 176, "ωB97M-V_Gibbs_energy_at_1_bar_kJ_per_mol": {"298 K": 232, "500 K": 194, "700 K": 156}, "D3(BJ)_dispersion's_part_of_PBE0's_value_kJ_per_mol": 23.0}, "the_broken_bond_in_PBE0-D3(BJ)": {"ligand": "CH2Ph", "distances_Å": {"Hf–C": 2.214}, "bond_order": 0.73, "relaxed_force_constant_N_per_m": 164, "ligand's_intrinsic_charge_e": -0.27, "ligand's_Bader_charge_e": -0.45, "electronic_energy_to_part_the_unrelaxed_fragments_kJ_per_mol": 351, "their_relaxation_afterwards_kJ_per_mol": {"the rest": -34, "the ligand": -36}}, "ceilings_on_the_rate": {"method": "A rough ceiling, as no path was searched: the equilibrium constant, times the rate at which the two products would rejoin if every collision of hard spheres 5 Å across did so, and at most kT/h. A barrier to rejoining, a change of spin or the need to line up makes the real rate lower, perhaps by powers of ten. It's the forward rate alone, in the high-pressure limit, so a small molecule at a reactor's pressure can be far slower, and a surface far faster. The rates aren't checked against measurements, and an error of 10 kJ/mol changes one 8-fold at 300 °C. The methods share their entropies, whose error can be tenfold too, and isn't in the spread.", "200 °C": {"log10_of_the_rate_per_s": {"ωB97M-V": -12.3, "PBE0-D3(BJ)": -11.1, "r²SCAN-D4": -9.7, "ωB97M(2)": -13.3, "CCSD(T)": -12.4}, "spread_across_methods_in_powers_of_ten": 3.5, "in_ωB97M-V": {"set_by": "the products' parting", "ΔH_kJ_per_mol": 282, "log10_of_the_prefactor_of_exp(−ΔH/RT)_per_s": 18.9}}, "300 °C": {"log10_of_the_rate_per_s": {"ωB97M-V": -6.8, "PBE0-D3(BJ)": -5.8, "r²SCAN-D4": -4.7, "ωB97M(2)": -7.6, "CCSD(T)": -6.9}, "spread_across_methods_in_powers_of_ten": 2.9, "in_ωB97M-V": {"set_by": "the products' parting", "ΔH_kJ_per_mol": 281, "log10_of_the_prefactor_of_exp(−ΔH/RT)_per_s": 18.8}}, "400 °C": {"log10_of_the_rate_per_s": {"ωB97M-V": -2.9, "PBE0-D3(BJ)": -2.1, "r²SCAN-D4": -1.1, "ωB97M(2)": -3.6, "CCSD(T)": -3.0}, "spread_across_methods_in_powers_of_ten": 2.5, "in_ωB97M-V": {"set_by": "the products' parting", "ΔH_kJ_per_mol": 279, "log10_of_the_prefactor_of_exp(−ΔH/RT)_per_s": 18.8}}}, "species": [{"species": "Hf(CH2Ph)Cl3", "name": "(benzyl)trichlorohafnium", "formula": "C7H7Cl3Hf", "spin": "singlet", "starts_relaxed": {"by the learned potential": 24, "by DFT, until clearly higher": 2}, "in_PBE0-D3(BJ)": {"bonds_to_the_centre": [{"ligand": "CH2Ph", "count": 1, "distances_Å": {"Hf–C": 2.214}, "bond_order": 0.73, "relaxed_force_constant_N_per_m": 164, "ligand's_intrinsic_charge_e": -0.27}, {"ligand": "Cl", "count": 2, "distances_Å": {"Hf–Cl": 2.319}, "bond_order": 1.06, "relaxed_force_constant_N_per_m": 233, "ligand's_intrinsic_charge_e": -0.33}, {"ligand": "Cl", "count": 1, "distances_Å": {"Hf–Cl": 2.341}, "bond_order": 0.98, "relaxed_force_constant_N_per_m": 215, "ligand's_intrinsic_charge_e": -0.37}], "angles_degrees": {"C–Hf–Cl": [101, 107, 122], "Cl–Hf–Cl": [105, 107, 112]}, "centre's_charge_e": {"intrinsic": 1.27, "Bader": 2.37}, "dipole_moment_D": 3.54, "highest_filled_level_eV": -6.88, "orbital_gap_eV": 4.92, "zero_point_energy_kJ_per_mol": 318.0, "entropy_at_298_K_J_per_mol_K": 485, "strongest_harmonic_infrared_bands_[cm⁻¹,km/mol]": [[364, 32], [377, 146], [462, 34], [724, 45], [961, 68]], "atoms_Å": "Hf 0.000 0.000 0.000; C -1.224 -1.550 2.116; C -2.281 -1.116 2.908; C -3.566 -1.085 2.399; C -3.795 -1.505 1.091; C -2.752 -1.929 0.296; C -1.435 -1.970 0.788; C -0.286 -2.194 -0.098; H -0.226 -1.606 2.540; H -2.090 -0.799 3.925; H -4.388 -0.739 3.011; H -4.801 -1.487 0.689; H -2.939 -2.237 -0.726; H 0.559 -2.697 0.373; H -0.527 -2.636 -1.062; Cl 1.741 0.404 1.479; Cl 0.784 0.449 -2.130; Cl -1.783 1.486 0.305"}}, {"species": "HfCl3", "name": "hafnium trichloride", "formula": "Cl3Hf", "spin": "doublet", "⟨S²⟩_in_ωB97M-V": 0.751, "starts_relaxed": {"by the learned potential": 16, "by DFT, until clearly higher": 5}, "in_PBE0-D3(BJ)": {"bonds_to_the_centre": [{"ligand": "Cl", "count": 3, "distances_Å": {"Hf–Cl": 2.307}, "bond_order": 1.06, "relaxed_force_constant_N_per_m": 251, "ligand's_intrinsic_charge_e": -0.33}], "angles_degrees": {"Cl–Hf–Cl": [120]}, "centre's_charge_e": {"intrinsic": 1.0, "Bader": 1.93}, "centre's_intrinsic_spin_population": 1.05, "dipole_moment_D": 0.0, "highest_filled_level_eV": -6.13, "orbital_gap_eV": 3.63, "zero_point_energy_kJ_per_mol": 8.3, "entropy_at_298_K_J_per_mol_K": 347, "strongest_harmonic_infrared_bands_[cm⁻¹,km/mol]": [[393, 173]], "atoms_Å": "Hf 0.000 0.000 0.000; Cl 0.525 -2.243 0.124; Cl -2.089 0.659 -0.722; Cl 1.567 1.585 0.594"}}, {"species": "CH2Ph", "name": "benzyl radical", "formula": "C7H7", "smiles": "[CH2]c1ccccc1", "spin": "doublet", "⟨S²⟩_in_ωB97M-V": 0.791}], "run_times": ["search over shapes, conformers and spins, with the learned potential OrbMol-v2, 3 runs (4 to 18 atoms): 13 to 123 s each on 4 vCPUs (AMD EPYC).", "PBE0-D3(BJ) relaxations and vibrations, in the DFT code (18 atoms): 823 s on 8 vCPUs (AMD EPYC).", "single points in four functionals, with PBE0's charges and bond orders, in the DFT code (18 atoms): 220 s on 8 vCPUs (AMD EPYC).", "PBE0-D3(BJ) relaxations and vibrations, in the DFT code, 2 runs (4 to 14 atoms): 91 to 500 s each on 4 vCPUs (AMD EPYC).", "single points in four functionals, with PBE0's charges and bond orders, in the DFT code, 2 runs (4 to 14 atoms): 69 to 86 s each on 4 vCPUs (AMD EPYC).", "PBE0 single points without and with spin–orbit coupling, in the DFT code (18 atoms): 34 s on 8 vCPUs (AMD EPYC).", "CCSD(T) in a triple-zeta basis, and MP2 in a quadruple-zeta one, in the DFT code (18 atoms): 32 s on one H200.", "PBE0 single points without and with spin–orbit coupling, in the DFT code, 2 runs (4 to 14 atoms): 28 to 39 s each on 4 vCPUs (AMD EPYC).", "CCSD(T) in a triple-zeta basis, and MP2 in a quadruple-zeta one, in the DFT code (4 atoms): 118 s on 8 vCPUs (AMD EPYC).", "CCSD(T) in a triple-zeta basis, and MP2 in a quadruple-zeta one, in the DFT code (14 atoms): 287 s on 16 vCPUs (AMD EPYC).", "PBE0-D3(BJ) single points of the two unrelaxed fragments, in the DFT code (4 atoms): 18 s on 8 vCPUs (AMD EPYC)."]}